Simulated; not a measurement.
{"formula": "MgBeSi2As4", "space_group": "I-4", "property": "Seebeck coefficient against doping and temperature", "of": {"carriers": "electrons"}, "method": {"name": "Boltzmann equation at a constant relaxation time, on r²SCAN's bands with spin–orbit coupling", "program": "The DFT code and BoltzTraP2 26.3.1", "known_error": "In our only tests with gaps over 1 eV in r²SCAN, on three oxides and TiCoSb, whose gaps reach 2.2 eV, it fell short of all 14 measured coefficients, typically by a third."}, "notes": ["BoltzTraP2 interpolated the bands from 383 k-points that symmetry leaves distinct, and misses further points near the edges by about 1 meV.", "Each mass is that of one parabolic band with as many electrons and the same conductivity or Seebeck coefficient.", "The values without an axis are for grains of all orientations side by side.", "While one sign of carrier conducts, the coefficient depends on how the relaxation time changes with energy, and not on its length. The second set of values has scattering in proportion to the density of states, which in doped crystals missed measurements by more, nearly always falling short, and sometimes had the wrong sign.", "Doping only moves the Fermi level in the static crystal's bands, which is crude at 10²¹ per cm³. Phonon drag and polarons are left out, and whether the crystal can be so doped or so heated isn't calculated.", "The remaining notes are on the crystal's structure and ground state.", "The gap in r²SCAN is typically 20 to 30% too narrow, by our tests."], "structure": {"cell": {"a": 5.576, "c": 10.884}, "sites": [["Mg", "2a", 0, 0, 0], ["Be", "2c", 0, 0.5, 0.25], ["Si", "2b", 0, 0, 0.5], ["Si", "2d", 0, 0.5, 0.75], ["As", "8g", 0.2299, 0.2408, 0.3665]], "relaxed_in": "r²SCAN", "starting_structure": "a calculated one from the Open Quantum Materials Database"}, "values": {"net_doping_per_cm3": [1e+18, 1e+19, 1e+20, 1e+21], "seebeck_coefficient_microvolt_per_K": {"300 K": [-398, -215, -115, -44], "600 K": [-553, -360, -200, -87], "900 K": [-645, -449, -266, -124]}, "seebeck_coefficient_with_scattering_by_density_of_states_microvolt_per_K": {"300 K": [-326, -142, -24, -12], "600 K": [-429, -236, -82, -25], "900 K": [-508, -312, -139, -43]}, "seebeck_coefficient_by_axis_microvolt_per_K": {"a": {"300 K": [-393, -209, -106, -46], "600 K": [-542, -350, -192, -93], "900 K": [-640, -444, -264, -132]}, "c": {"300 K": [-420, -241, -140, -39], "600 K": [-588, -394, -219, -73], "900 K": [-658, -461, -270, -103]}}, "conductivity_over_relaxation_time_1e18_per_ohm_m_s": {"300 K": [0.071, 0.7, 6.8, 56], "600 K": [0.067, 0.67, 6.4, 54], "900 K": [0.062, 0.61, 6.0, 51]}, "conductivity_over_relaxation_time_by_axis_1e18_per_ohm_m_s": {"a": {"300 K": [0.087, 0.86, 7.6, 58], "600 K": [0.076, 0.76, 7.0, 57], "900 K": [0.067, 0.67, 6.4, 55]}, "c": {"300 K": [0.039, 0.4, 5.3, 52], "600 K": [0.048, 0.49, 5.3, 48], "900 K": [0.05, 0.5, 5.1, 43]}}, "undoped_seebeck_coefficient_microvolt_per_K": {"900 K": -199}, "undoped_seebeck_coefficient_with_scattering_by_density_of_states_microvolt_per_K": {"900 K": -493}, "undoped_seebeck_coefficient_by_axis_microvolt_per_K": {"a": {"900 K": -247}, "c": {"900 K": -85}}, "undoped_conductivity_over_relaxation_time_1e18_per_ohm_m_s": {"900 K": 0.0015}, "undoped_conductivity_over_relaxation_time_by_axis_1e18_per_ohm_m_s": {"a": {"900 K": 0.0016}, "c": {"900 K": 0.0013}}, "undoped_carriers_of_each_sign_per_cm3": {"900 K": 1.5e+16}, "fermi_level_above_the_conduction_band_bottom_eV": {"300 K": [-0.05, 0.02, 0.14, 0.36], "600 K": [-0.17, -0.05, 0.1, 0.34], "900 K": [-0.33, -0.15, 0.04, 0.31]}, "conductivity_mass_in_electron_masses": {"300 K": [0.4, 0.4, 0.41, 0.5], "600 K": [0.42, 0.42, 0.44, 0.52], "900 K": [0.46, 0.46, 0.47, 0.55]}, "seebeck_mass_in_electron_masses": {"300 K": [0.47, 0.51, 0.92, 1.5], "600 K": [0.79, 0.82, 1.0, 1.5], "900 K": [1.1, 1.1, 1.2, 1.6]}, "highest_power_factor_over_relaxation_time_1e10_W_per_m_K2_s": {"300 K": 11, "600 K": 40, "900 K": 78}, "doping_at_that_power_factor_per_cm3": {"300 K": 7e+20, "600 K": 1e+21, "900 K": 1e+21}, "seebeck_coefficient_at_that_power_factor_microvolt_per_K": {"300 K": -53, "600 K": -87, "900 K": -124}, "with_a_coefficient_of_at_least_100_microvolt_per_K": {"highest_power_factor_over_relaxation_time_1e10_W_per_m_K2_s": {"300 K": 10, "600 K": 40}, "doping_at_that_power_factor_per_cm3": {"300 K": 1e+20, "600 K": 7e+20}, "seebeck_coefficient_at_that_power_factor_microvolt_per_K": {"300 K": -101, "600 K": -101}}, "gap_of_these_bands_eV": 1.38}, "ground_state": {"method": "r²SCAN", "program": "dft", "energy_above_hull_meV_per_atom": 47, "magnetic_order": "none"}, "notes_on_the_results": {"notes": ["The bands have a gap of 1.38 eV, against a gap of 1.48 eV without spin–orbit coupling.", "Within 0.3 eV of their bottom, the conduction bands have minima at Γ (one valley), at a point near k = (0.14, 0, 1) (4 valleys, 0.12 eV higher) and at the zone-boundary point k = (0.5, 0.5, 0) (2 valleys, 0.20 eV higher). Here k is in the reciprocal axes of the conventional cell. Valleys with a barrier of under 15 meV between them count as one.", "The undoped values hang on the gap, and the coefficient above all on the assumption that electrons and holes have the same relaxation time. At 900 K they hold only for a perfect crystal, since a real one's defects can outnumber so few carriers. At 300 and 600 K the gap is too wide for the sums to give them.", "The highest power factor is sought among the dopings of 10¹⁷ to 10²¹ per cm³ that give the coefficient the carriers' own sign, and leave the Fermi level within 0.5 eV of the gap. At 600 and 900 K it is still rising at one of those limits. At 300 and 600 K its coefficient is under 100 μV/K in size, so the carriers' own conduction of heat would leave a poor thermoelectric."]}, "run_times": {"this_property": ["r²SCAN+SOC single point with band energies, 3 runs (8 atoms, 4×4×4 k-mesh): from 13 s (bands at 39 k-points) to 36 s (bands at 207 k-points) on 16 vCPUs (AMD EPYC), summing to 79 s.", "r²SCAN+SOC single point with band energies (8 atoms, 4×4×4 k-mesh, bands at 3 k-points): 17 s on 4 vCPUs (AMD EPYC).", "BoltzTraP2, band interpolation and Boltzmann transport (8 atoms, 14 bands, 383 irreducible k-points): 24 s on 4 vCPUs (AMD EPYC).", "BoltzTraP2, band interpolation and search for valleys (8 atoms, 14 bands, 383 irreducible k-points): 25 s on 4 vCPUs (AMD EPYC).", "Together these used 25 vCPU-minutes."]}}